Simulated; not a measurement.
{"formula": "BaMnV2O8", "space_group": "C2/m", "property": "effective masses", "method": {"name": "r²SCAN+U without spin–orbit coupling or phonons, as the bare bands' conductivity masses, averaged over each edge's carriers at 300 K", "program": "The DFT code and BoltzTraP2 26.3.1"}, "notes": ["A carrier's mass is the harmonic mean over directions.", "The distance to the next band is the least at one k-point, among the states within 0.1 eV of the edge.", "A density-of-states mass is that of one band with both spins which would hold as many carriers.", "The moments are held in their order, which a real crystal may have lost at 300 K. Another order, even of nearly the same energy, can halve or double a heavy mass.", "These masses can depend strongly on the U, and with the same U two codes differed by a quarter in one of our tests. Real carriers in such a crystal may hop as small polarons, which are left out.", "Coordinates of k are in the reciprocal axes of the conventional cell.", "The remaining notes are on the crystal's structure and ground state.", "In our tests on oxides, the gap in r²SCAN with a U missed measured ones by 0.5 eV on average, and was about as often too wide as too narrow.", "r²SCAN+U can choose the wrong magnetic order, or give one to a crystal that really has none."], "caution": "Some of these results are doubtful; see the notes after them.", "values": {"electron_mass_mₑ": 3.6, "electron_masses_by_direction_mₑ": {"along b": 1.7, "at 17° from a": 6.0, "at 17° from the normal to the ab plane": 11}, "electron_density_of_states_mass_mₑ": 3.8, "effective_density_of_conduction_states_at_300_K_per_cm3": 1.8e+20, "conduction_bottom_at": "near k = (0.4, 0, 0.02)", "distance_to_the_next_conduction_band_of_its_spin_eV": 0.11, "distance_to_the_conduction_bottom_of_the_other_spin_eV": 0.37, "hole_mass_mₑ": 2.6, "hole_masses_by_direction_mₑ": {"along b": 1.2, "at 8° from [10−1]": 3.8, "along [101]": 14}, "hole_density_of_states_mass_mₑ": 4.1, "effective_density_of_valence_states_at_300_K_per_cm3": 2.1e+20, "valence_top_at": "zone-boundary point k = (0, 0, 0.5)", "distance_to_the_next_valence_band_of_its_spin_eV": 0.11, "distance_to_the_valence_top_of_the_other_spin_eV": 0.0}, "structure": {"cell": {"a": 8.49, "b": 5.486, "c": 7.532, "beta": 94.38}, "sites": [["Ba", "2a", 0, 0, 0], ["Mn", "2c", 0, 0, 0.5], ["V", "4i", 0.3724, 0, 0.6981], ["O", "4i", 0.2191, 0, 0.5411], ["O", "4i", 0.3159, 0, 0.9039], ["O", "8j", 0.0125, 0.2382, 0.3203]], "relaxed_in": "r²SCAN+U (U = 1.7 eV on Mn and 1 eV on V)", "starting_structure": "a calculated one, made by putting other elements into a structure from the Materials Project or the Crystallography Open Database and relaxing it with the learned potential PET-OMat"}, "ground_state": {"method": "r²SCAN+U", "program": "dft", "energy_above_hull_meV_per_atom": 0, "magnetic_order": "ferromagnetic", "kind_of_order_is_decided_in_this_method": false}, "notes_on_the_results": {"notes": ["The remaining notes are on the crystal's structure and ground state.", "The magnetic order is undecided, since the lowest states are too close to rank with confidence.", "The gap depends on the order: in r²SCAN+U and on the same k-points, another state, with opposed spins and no net moment, has a gap that is 0.08 eV wider."], "on_the_method": {"known_error": "We have no test on magnets or on bands as narrow as its electrons', whose masses depend strongly on the functional and the U, and whose real carriers often hop as small polarons."}}, "run_times": {"this_property": ["r²SCAN+U single point with band energies, 6 runs (12 atoms, 256 k-points, spin-polarised): from 17 s (bands at 88 k-points) to 37 s (bands at 320 k-points) on 16 vCPUs (AMD EPYC), summing to 2.5 min.", "BoltzTraP2, band interpolation and Boltzmann transport (12 atoms, 9 bands, 583 irreducible k-points): 9 s on 4 vCPUs (Intel Xeon).", "Together these used 41 vCPU-minutes."]}}